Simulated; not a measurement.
{"step": "CH3CH2CH2* → CH3CH2CH* + H*", "face": "Al₃Ta(110)", "about": "Part of a network of reactions for the thermal atomic layer deposition of Al3Ta on itself. The slab was cut from the crystal at rev-vdW-DF2's lattice (a = 3.846, c = 8.550 Å), and is 8.1 Å thick, with its lowest 57% of atoms held and Al outermost. In rev-vdW-DF2 it had the lowest surface energy of 23 endings of 9 low-index faces that aren't polar, each in its smallest cell, at chemical potentials midway between those of the film's equilibria with its two neighbouring solids. In rev-vdW-DF2's tests of this slab with Cl, CO and an adatom, a finer k-mesh than the energies' moved an energy of adsorption by up to 0.01 eV (0.7%), a wider cell (where the site was the same) by 0.01 eV (0.6%), and more held layers by 0.04 eV (2.3%), where the percentages are of those energies' mean size.", "method": "Plane-wave PAW DFT in our DFT code. rev-vdW-DF2 made the structures and vibrations, from starts that learned potentials proposed, and r²SCAN+rVV10, optB88-vdW and RPBE are single points on those structures. optB88-vdW is close kin to rev-vdW-DF2, so their agreement shows little, and RPBE has no dispersion, so it binds large fragments too weakly. A star marks what is adsorbed. Each fragment is alone in its cell on a clean face, where a film that grows is crowded and rough. Energies are electronic, with no zero-point energy unless they say so. The slab is Al66Ta18, with its lowest 48 atoms held, in a cell of 1.40 nm² by 25 Å, with a dipole correction. Its k-mesh is 2×2 shifted for structures and 3×3 for energies, which are extrapolated from a Gaussian smearing of 0.2 eV. Each energy had a search for lower electronic states. rev-vdW-DF2's also tested for a magnet, and the other methods have spin only where it found one. Wavenumbers are with the slab held still, so by the reduced mass the stretch of a bond to one of its atoms is too low, by up to about half where that atom is much the lighter. Reactants and products are each at their lowest found, and apart, from runs that aren't among those timed here. Atoms count as bonded within 1.22 times the sum of their covalent radii plus 0.1 Å, and hollows of different stacking aren't told apart.", "search": "The learned potential PET-MAD began 18 scans and 40 guesses with the bonds half made, and refined the lowest, which it also tried at 24 other places. Another learned potential climbed from 32 copies of the lowest tops. DFT tried 3 of the lowest paths, and a lower one may exist. Moves between sites and conformers are taken to be faster than the step. One calculator jumped between all these structures, which is the likely cause of any warning on its trajectory's energy.", "known_errors": ["Against 15 barriers of small molecules on Ru, Rh, Ir and NiAl, derived from measurements (three are those of functionals that match molecular beams, one of them RPBE), the mean absolute error was 0.41 eV (46% of the mean size) in rev-vdW-DF2, 0.50 (55%) in r²SCAN+rVV10, 0.35 (39%) in optB88-vdW and 0.16 (18%) in RPBE. On average rev-vdW-DF2 put the 7 from the gas 0.56 eV (77%) too low, the 5 splittings on the surface 0.29 eV (31%) too low and the 3 recombinations 0.28 eV (22%) too high. In rev-vdW-DF2, 29 differences between them of over 0.2 eV (0.87 on average) were 58% off, and 86% had the right sign. So rev-vdW-DF2 missed our pass mark (0.2 eV and 25%, with differences under 50% off and 85% right in sign). RPBE met it. Trends between faces are barely tested. No measured case had a halogen, a precursor or a large ligand, or was on Mo or a silicide.", "A random 162 steps were searched again on PET-MAD alone, about three times as hard and from another seed. In rev-vdW-DF2 its top was over 0.1 eV lower (about 14% of a typical barrier) in 24, and that much higher in 11. Only 10 of the lower ones were converged saddles that lead to the products, and those were at most 0.5 eV lower.", "As a test of the program alone, VASP made r²SCAN+rVV10 single points on the same structures for 1099 steps of smaller fragments without spin. Its barriers differed from our DFT code's by a mean 0.004 eV (0.6% of their mean size), and by at most 0.03."], "outcome": "The top is a saddle that was converged on DFT's forces, with a negative curvature along its mode. DFT relaxations from its two sides gave the structures before and after it. Those could stop at 0.05 eV/Å, so either may be a shelf and no true minimum.", "top_above_the_reactants_eV": {"rev-vdW-DF2": 1.54, "r²SCAN+rVV10": 1.52, "optB88-vdW": 1.67, "RPBE": 1.81, "range": "0.29 eV, 18% of their mean size (0.15 eV without RPBE)"}, "reaction_energy_eV": {"rev-vdW-DF2": 0.58, "r²SCAN+rVV10": 0.64, "optB88-vdW": 0.57, "RPBE": 0.69, "range": "0.12 eV, 19% of their mean size (0.07 eV without RPBE)", "signs": "agree"}, "rates": {"about": "By transition-state theory, at kT/h over the highest in free energy of the top and the two sides, with no tunnelling, diffusion or count of equivalent paths. Where two fragments meet, a constant is per site, and is to be multiplied by both coverages. The adsorbate's atoms vibrate harmonically on a rigid slab, with imaginary modes and those under 50 cm⁻¹ raised to that, which understates the entropy of what is loosely bound.", "°C": [200, 300, 400], "forward": {"rev-vdW-DF2_zero_point_change_to_the_top_eV": -0.18, "rev-vdW-DF2_prefactor_over_the_top_at_300_°C_per_s": "2.1e+12", "log10_rate_constant_per_s": {"rev-vdW-DF2": [-2.3, 0.3, 2.2], "r²SCAN+rVV10": [-2.0, 0.6, 2.4], "optB88-vdW": [-3.6, -0.8, 1.2], "RPBE": [-5.2, -2.1, 0.1], "range": [3.2, 2.7, 2.3], "range_without_RPBE": [1.6, 1.4, 1.2]}}, "backward": {"rev-vdW-DF2_zero_point_change_to_the_top_eV": -0.03, "rev-vdW-DF2_prefactor_over_the_top_at_300_°C_per_s": "6.6e+12", "log10_rate_constant_per_s": {"rev-vdW-DF2": [2.9, 4.7, 5.9], "r²SCAN+rVV10": [3.7, 5.4, 6.5], "optB88-vdW": [1.4, 3.4, 4.8], "RPBE": [1.0, 3.1, 4.6], "range": [2.7, 2.3, 1.9], "range_without_RPBE": [2.3, 2.0, 1.7]}}}, "in_rev-vdW-DF2": {"apart": {"CH3CH2CH2*": "C to 1 Al", "CH3CH2CH*": "C to 2 Al", "H*": "H to 2 Al"}, "along_the_path": {"before": {"eV_against_the_top_on_the_structures_mesh": -1.44, "parting_C1–H2_Å": 1.11, "bonded": "C to 1 Al"}, "top": {"eV_against_the_top_on_the_structures_mesh": 0.0, "parting_C1–H2_Å": 1.68, "bonded": "C to 2 Al and 1 Ta; H to 1 Ta; H to 1 Al"}, "after": {"eV_against_the_top_on_the_structures_mesh": -0.39, "parting_C1–H2_Å": 2.67, "bonded": "C to 2 Al and 1 Ta; H to 2 Al and 1 Ta"}}, "at_the_top": {"bonds_to_the_slab_Å": {"C1–Al(s)": [2.03, 2.22], "C1–Ta(s)": [2.5], "H2–Ta(s)": [1.87], "H3–Al(s)": [1.95]}, "own_bonds_Å": {"C1–C4": 1.55, "C4–C7": 1.53}, "bader_charge_e": -1.59, "bader_charges_e": {"C1": -1.11, "C4": 0.06, "C7": 0.03}, "work_function_eV": {"clean": 4.01, "with_it": 3.74}, "d_band_centre_of_the_bonded_atoms_when_clean_eV": 0.47, "largest_move_of_a_slab_atom_Å": 0.11, "wavenumbers_cm-1": "813i 71 81 129 185 237 284 367 455 508 766 788 860 1007 1031 1051 1231 1275 1355 1361 1420 1440 1445 1578 2606 2838 2911 2929 2993 3003", "structure_Å": "C1 0.00 0.00 1.09; H2 -0.55 1.50 0.59; H3 -0.98 -0.24 1.59; C4 0.79 0.60 2.28; H5 1.79 0.91 1.93; H6 0.28 1.53 2.62; C7 0.92 -0.36 3.46; H8 1.49 -1.26 3.18; H9 -0.07 -0.69 3.82; H10 1.44 0.12 4.30; Ta(s) -0.11 1.07 -1.17; Al(s) 1.30 -1.16 0.05; Al(s) -1.53 -1.14 -0.06"}}, "run_times": ["a search for a fragment's poses with the learned potential PET-MAD (94 atoms): 653 s on 16 vCPUs (Intel Xeon).", "a search for a step's saddles with the learned potential PET-MAD (94 atoms): 2,058 s on 16 vCPUs (Intel Xeon).", "rev-vdW-DF2 search for a saddle and its ends in our DFT code, with the learned potential PET-MAD choosing the steps (94 atoms): 1,330 s on 16 vCPUs (AMD EPYC).", "rev-vdW-DF2 relaxation of a slab in our DFT code (84 atoms): 35 s on 16 vCPUs (AMD EPYC).", "rev-vdW-DF2 single point on a slab in our DFT code, with a search for lower electronic states, 3 runs (84 to 94 atoms): 18 to 240 s each on 16 vCPUs (AMD EPYC).", "r²SCAN+rVV10 single point on a slab in our DFT code, with a search for lower electronic states, 2 runs (84 to 94 atoms): 126 to 221 s each on 16 vCPUs (AMD EPYC, Intel Xeon).", "optB88-vdW single point on a slab in our DFT code, with a search for lower electronic states, 2 runs (84 to 94 atoms): 29 to 45 s each on 16 vCPUs (AMD EPYC).", "RPBE single point on a slab in our DFT code, with a search for lower electronic states, 2 runs (84 to 94 atoms): 28 to 64 s each on 16 vCPUs (AMD EPYC, Intel Xeon).", "searches for saddles and their ends with a learned potential, and not DFT (94 atoms): 8 s on one shared H100.", "rev-vdW-DF2 force constants of an adsorbate by finite differences in our DFT code, 2 runs (94 atoms): 977 to 1,740 s each on 16 vCPUs (Intel Xeon)."]}